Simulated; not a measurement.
{"guest": "P", "face": "ZrSi₂(021)", "about": "P on the face and between the atoms under it. That bears on whether it gathers at the face of a growing film of ZrSi2, or is buried in it. The face was cut from the crystal with a = 3.70, b = 14.79, c = 3.67 Å, with Si outermost.", "coverage": "1 P atom in the cell, or 1.6 on each nm²", "method": "Plane-wave PAW DFT in VASP 6.6.1, with its usual datasets at 450 eV. rev-vdW-DF2 made the structures, from the proposals of the learned potential PET-MAD. RPBE, BEEF-vdW and r²SCAN+rVV10 are single points on those, with all lengths scaled to each one's own lattice. The face is an ideal one, in a small cell with no other defect, and energies are electronic unless they say otherwise. The slab is Zr16Si32, 12.2 Å thick with its lowest 16 atoms held, in a cell of 0.61 nm² by 25.7 Å. Its k-mesh is 3×3 for structures and 4×5 shifted for energies, which are extrapolated from a Gaussian smearing of 0.2 eV, and have a dipole correction. The slab's runs have no spin, and each state was tested for a magnet from one start in rev-vdW-DF2. Against rev-vdW-DF2's, lengths are +0.7% in RPBE, +0.0% in BEEF-vdW, -0.2% in r²SCAN+rVV10. A depth is measured from the surface that a ball of radius 4 Å traces as it rolls over the film's nuclei. An atom is on the face where that is negative, shallow down to 2.58 Å, and deep from there to 5.16 Å.", "search": "PET-MAD relaxed 224 starts of the atom, on the face and under it, and found 18 minima that leave the other atoms on their sites. DFT relaxed the lowest few of each zone, and also started in up to three shallow holes where PET-MAD has no minimum. A zone's state is the lowest that ended there. Any structure in which whole planes of the film had slid was set aside, even if lower, since these values are for the unfaulted film. PET-MAD then tried 96 bands between near minima, and 48 pushes of the atom. A top is the highest saddle that DFT converged on the lowest route that was found between two states, and was followed down on both sides. A route may begin at any site on the face whose depth is less than −0.8 Å, since moves along the face are taken to be easier. A lower state or route may exist, and a hop this near the face needn't have the bulk's barrier. Last, as a test, each buried state with a film atom over 0.6 Å off its clean site was shaken at random, by about 0.08 Å an atom, and relaxed again. One such shake can miss an unstable state.", "known_errors": ["Our check against measurements, mostly quoted ones, had only lone atoms in pure metals, with no halogen and only two on a lattice site. It added the interstitials' zero-point energies. For the deepest H's energy against the enthalpy of solution in the bulk, in 14 cases (H), rev-vdW-DF2 was off by a mean 0.11 eV (24% of their mean size), and by 21% in the changes between them, which met our mark. The first figure is 42% in RPBE, 52% in BEEF-vdW and 23% in r²SCAN+rVV10. For the face's state against the deepest, beside the enthalpy of segregation, in 15 cases (C, S, Si and H), rev-vdW-DF2 was off by a mean 0.29 eV (23% of their mean size), and by 56% in the changes between them, which missed our mark. The first figure is 25% in RPBE, 25% in BEEF-vdW and 30% in r²SCAN+rVV10. Those on a lattice site were off by 0.70 eV (50%) and 0.75 eV (79%), against measurements that we had marked beforehand as weak.", "For the barriers against measured ones, most of which are of diffusion in the bulk and were set beside the inner hop's, in 15 cases (C, H, N and O), rev-vdW-DF2 was off by a mean 0.24 eV (18% of their mean size), and by 34% in the changes between them, which missed our mark. The first figure is 17% in RPBE, 19% in BEEF-vdW and 19% in r²SCAN+rVV10.", "In random samples, the differences between a case's states and tops moved by a mean 0.01 eV (1% of their mean size) and at most 0.10 eV, in 174 cases, with two more k-points each way in rev-vdW-DF2. Lone atoms' formation energies then moved by a mean 0.01 eV (1% of their mean size) and at most 0.14 eV, in 171 cases. The Bader charges' grid wasn't tested.", "Our DFT code, a second code with its own datasets, differed on the energies between states and tops by a mean 0.02 eV (1% of their mean size) and at most 0.14 eV, in 122 cases, and in r²SCAN+rVV10 by a mean 0.02 eV (1% of their mean size) and at most 0.15 eV, in 122 cases. It didn't repeat the formation energies.", "On lattice sites, a larger slab moved those differences in rev-vdW-DF2 by a mean 0.11 eV (13% of their mean size) and at most 0.53 eV, in 18 cases, and the formation energies by a mean 0.09 eV (5% of their mean size) and at most 0.59 eV, in 20 cases.", "Between the atoms, a larger slab moved those differences in rev-vdW-DF2 by a mean 0.08 eV (4% of their mean size) and at most 0.37 eV, in 9 cases, and the formation energies by a mean 0.05 eV (4% of their mean size) and at most 0.20 eV, in 9 cases.", "With three times the starts, on the same potential, 1 of 119 states and 1 of 15 tops were new or over 0.05 eV lower."], "states": {"on the face": {"formation_energy_eV": {"from": "PH3 less 3/2 H2, in the gas", "rev-vdW-DF2": -1.49, "RPBE": -1.12, "BEEF-vdW": -1.4, "r²SCAN+rVV10": -1.46, "range": "0.37 eV, 27% of their mean size", "signs": "agree"}, "in_rev-vdW-DF2": {"depth_Å": -1.64, "height_over_the_clean_face's_outermost_atoms_Å": 0.89, "nearest_neighbours_Å": {"Si": [2.23, 2.29]}, "bader_charge_e": -1.12, "largest_move_of_a_film_atom_Å": 0.09, "strain_energy_of_the_film_without_its_guests_on_the_structures_mesh_eV": 0.05, "wavenumbers_cm-1": "125 268 315", "it_and_its_neighbours_Å": "P 0.00 0.00 0.89; Si 1.70 0.38 -0.49; Si -2.08 -0.46 0.05"}}, "shallow": {"formation_energy_eV": {"from": "PH3 less 3/2 H2, in the gas", "rev-vdW-DF2": 2.14, "RPBE": 2.46, "BEEF-vdW": 2.28, "r²SCAN+rVV10": 2.38, "range": "0.32 eV, 14% of their mean size", "signs": "agree"}, "energy_over_that_on_the_face_eV": {"rev-vdW-DF2": 3.62, "RPBE": 3.57, "BEEF-vdW": 3.68, "r²SCAN+rVV10": 3.84, "range": "0.27 eV, 7% of their mean size", "signs": "agree"}, "in_rev-vdW-DF2": {"depth_Å": 2.38, "height_over_the_clean_face's_outermost_atoms_Å": -2.75, "nearest_neighbours_Å": {"Si": [2.28, 2.29, 2.42, 2.44], "Zr": [2.48, 2.51, 2.61]}, "bader_charge_e": -1.47, "largest_move_of_a_film_atom_Å": 1.1, "strain_energy_of_the_film_without_its_guests_on_the_structures_mesh_eV": 3.08, "wavenumbers_cm-1": "321 323 410", "it_and_its_neighbours_Å": "P 0.00 0.00 -2.75; Si 0.89 2.10 -2.62; Si 1.68 -1.55 -2.64; Si -1.87 1.48 -2.29; Si -1.08 -2.15 -2.29; Zr -1.79 -0.41 -4.42; Zr 0.21 0.03 -0.25; Zr 1.80 0.40 -4.59"}}, "deep": "No minimum was found that leaves the other atoms on their sites. DFT's starts there ended 3 with one of the film's atoms moved by over 1.5 Å. The lowest structure at that depth, with one of the film's atoms moved by over 1.5 Å, lies +1.05 eV from the state on the face, in rev-vdW-DF2 on the structures' mesh."}, "barriers": {"rates": "By transition-state theory for one atom, at kT/h over the highest in free energy of the top and the two states, with no tunnelling or count of equivalent paths. Only that atom vibrates, harmonically and as in rev-vdW-DF2, with modes under 50 cm⁻¹ raised to that. At a top it has the two modes across its own motion.", "°C": [200, 300, 400], "from the face to the shallow state": {"route": "PET-MAD's route has 7 saddles, of which DFT tried the highest 3. DFT tried the tops of 3 routes.", "inward": {"barrier_eV": {"rev-vdW-DF2": 3.91, "RPBE": 3.97, "BEEF-vdW": 4.07, "r²SCAN+rVV10": 4.26, "range": "0.35 eV, 9% of their mean size"}, "rev-vdW-DF2_zero_point_change_to_the_top_eV": 0.0, "rev-vdW-DF2_prefactor_at_300_°C_per_s": "2.4e+12", "log10_rate_constant_per_s": {"rev-vdW-DF2": [-29.3, -22.0, -16.9], "RPBE": [-29.9, -22.6, -17.4], "BEEF-vdW": [-31.0, -23.4, -18.1], "r²SCAN+rVV10": [-33.0, -25.1, -19.5], "range": [3.7, 3.1, 2.6]}}, "outward": {"no_single_barrier_or_rate": "On PET-MAD the route passes a minimum 2.5 eV under this state, at a depth of 1.8 Å, from which it has to climb 1.3 eV. If it is that deep, it would hold the atom, and the top's height wouldn't give the time that this way takes.", "top_over_this_state_eV": {"rev-vdW-DF2": 0.28, "RPBE": 0.4, "BEEF-vdW": 0.39, "r²SCAN+rVV10": 0.41, "range": "0.13 eV, 35% of their mean size"}}, "top_in_rev-vdW-DF2": {"depth_Å": 2.26, "height_over_the_clean_face's_outermost_atoms_Å": -2.56, "nearest_neighbours_Å": {"Si": [2.22, 2.24, 2.53], "Zr": [2.5, 2.61, 2.67]}, "bader_charge_e": -1.42, "largest_move_of_a_film_atom_Å": 1.22, "strain_energy_of_the_film_without_its_guests_on_the_structures_mesh_eV": 2.99, "wavenumbers_cm-1": "358 379", "it_and_its_neighbours_Å": "P 0.00 0.00 -2.56; Si 0.33 2.16 -2.96; Si 0.79 -1.98 -3.24; Zr 0.12 -0.05 -0.06; Si -2.10 1.38 -2.26; Zr -1.85 -0.46 -4.34; Zr 1.69 0.33 -4.60"}, "minima_on_its_two_sides_in_rev-vdW-DF2": {"outer": {"is": "with one of the film's atoms moved by over 1.5 Å", "depth_Å": 1.41, "eV_against_the_top_on_the_structures_mesh": -0.73}, "inner": {"is": "shallow", "depth_Å": 2.29, "eV_against_the_top_on_the_structures_mesh": -0.18}}}}, "doubts": ["Some of these results are doubtful; see the notes after them."], "notes_on_the_results": {"doubts": ["The shallow state has a whole plane of the film shifted sideways by 0.3 Å, so its energy may depend on the slab's size.", "The shallow state isn't the lowest that was found. A structure with one of the film's atoms moved by over 1.5 Å lies 2.44 eV lower, in rev-vdW-DF2 on the structures' mesh, and such structures weren't sought for themselves.", "The top before the shallow state is mainly a motion of other atoms than the one that goes in, so its prefactors are rough."]}, "run_times": ["rev-vdW-DF2 single points on a crystal at several volumes in VASP (6 atoms): 877 s on 16 vCPUs (AMD EPYC).", "RPBE single points on a crystal at several volumes in VASP (6 atoms): 248 s on 16 vCPUs (Intel Xeon).", "BEEF-vdW single points on a crystal at several volumes in VASP (6 atoms): 932 s on 16 vCPUs (Intel Xeon).", "r²SCAN+rVV10 single points on a crystal at several volumes in VASP (6 atoms): 2,069 s on 16 vCPUs (AMD EPYC).", "a search with the learned potential PET-MAD, 5 runs (48 to 49 atoms): 17 to 4,840 s each on 16 vCPUs (AMD EPYC, Intel Xeon).", "rev-vdW-DF2 relaxation of a slab in VASP, with the learned potential PET-MAD choosing the steps, 18 runs (48 to 49 atoms): 372 to 3,040 s each on 16 vCPUs (AMD EPYC, Intel Xeon).", "rev-vdW-DF2 single point on a slab in VASP, with Bader's charges by critic2, 4 runs (48 to 49 atoms): 336 to 501 s each on 16 vCPUs (AMD EPYC, Intel Xeon).", "RPBE, BEEF-vdW and r²SCAN+rVV10 single points on a slab in VASP, 4 runs (48 to 49 atoms): 1,363 to 2,952 s each on 16 vCPUs (AMD EPYC, Intel Xeon).", "rev-vdW-DF2 test for spin in VASP (48 atoms): 939 s on 16 vCPUs (AMD EPYC).", "rev-vdW-DF2 test for spin, force constants of a guest, and single point without it in VASP, 3 runs (49 atoms): 1,842 to 3,001 s each on 16 vCPUs (AMD EPYC).", "rev-vdW-DF2 search for a saddle in VASP, with the learned potential PET-MAD choosing the steps, 7 runs (49 atoms): 568 to 1,391 s each on 16 vCPUs (AMD EPYC, Intel Xeon).", "rev-vdW-DF2 relaxations from a saddle's two sides in VASP, with the learned potential PET-MAD choosing the steps, 2 runs (49 atoms): 1,967 to 2,579 s each on 16 vCPUs (AMD EPYC, Intel Xeon).", "rev-vdW-DF2 relaxation of a molecule, and its single points in four functionals, in VASP, 2 runs (2 to 4 atoms): 132 to 197 s each on 16 vCPUs (AMD EPYC)."]}